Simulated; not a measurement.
{"formula": "MgMnGaO4", "space_group": "P4_122", "property": "refractive index and optical absorption", "method": {"name": "r²SCAN+U by independent particles, moved to HSE06's gap, without excitons, local fields, phonons or spin–orbit coupling", "program": "dft", "known_error": "We have no test on magnets, and in our tests on 54 other crystals with direct gaps over 1.2 eV, it missed the refractive index measured below the gap by 3% on average."}, "notes": ["In a magnet one shift for all transitions is crude, and those within an ion's own shell, which colour many such crystals, are missing.", "The onsets share the error of HSE06's gap. In our tests on 44 magnetic insulators of 3d metals, HSE06 missed the measured gap, mostly an edge of absorption, by 0.7 eV on average, and was usually too wide.", "The remaining notes are on the crystal's structure and ground state.", "In our tests on oxides, the gap in r²SCAN with a U missed measured ones by 0.5 eV on average, and was about as often too wide as too narrow.", "r²SCAN+U can choose the wrong magnetic order, or give one to a crystal that really has none."], "caution": "The crystal's structure or ground state is in some doubt; see the notes after the results.", "values": {"refractive_index_at_long_wavelengths": 1.91, "electronic_permittivity": 3.64, "refractive_index_at_589_nm": 1.95, "refractive_index_at_589_nm_by_polarisation": {"across c": 2.01, "along c": 1.83}, "birefringence_at_long_wavelengths": 0.162, "birefringence_at_589_nm": 0.182, "abbe_number": 31, "onset_of_direct_absorption_at_1_per_μm_eV": 3.32, "onset_above_band_gap_eV": 0.08, "onset_of_direct_absorption_at_10_per_μm_eV": 5.09, "direct_absorption_at_589_nm_per_μm": 0, "efficiency_of_an_ideal_solar_cell_0.5_μm_thick_by_direct_absorption_percent": 0.9}, "structure": {"cell": {"a": 5.804, "c": 8.831}, "sites": [["Mg", "4c", 0.2484, 0.2484, 0.375], ["Mn", "4a", 0, 0.2512, 0], ["Ga", "4b", 0.5, 0.2504, 0], ["O", "8d", 0.0295, 0.2489, 0.7502], ["O", "8d", 0.2498, 0.4806, 0.9853]], "relaxed_in": "r²SCAN+U (U = 1.7 eV on Mn)", "starting_structure": "a calculated one from the Open Quantum Materials Database"}, "ground_state": {"method": "r²SCAN+U", "program": "dft", "energy_above_hull_meV_per_atom": 33, "magnetic_order": "antiferromagnetic"}, "notes_on_the_results": {"notes": ["Every transition is moved up by 1.50 eV, which makes the least direct gap 3.24 eV, as in HSE06. That is also its band gap.", "The transition across r²SCAN+U's least direct gap is forbidden or nearly so: its Kane energy 2|p|²/m is under 0.01 eV. The first transition at that point whose mean Kane energy is 1 eV or more lies 2.40 eV higher.", "The polarisations' onsets lie close together: their spread, from where one reaches 1 per μm to where all do, is 0.03 eV.", "Up to 10 eV, the mean ε₂, smoothed by 0.1 eV, has peaks of 3.2 at 5.4 eV, 4.2 at 7.8 eV and 3.5 at 8.7 eV.", "The remaining notes are on the crystal's structure and ground state.", "In rougher runs, whose k-points may differ, another magnetic order lies only 2.0 meV per Mn above the one that is given, and has a gap in r²SCAN+U that is about 0.5 eV narrower."]}, "run_times": {"this_property": ["HSE06 single point with band energies (56 atoms, 8 k-points, bands at 5 k-points, spin-polarised): 81 s on 32 vCPUs (AMD EPYC).", "r²SCAN+U single point with independent-particle optics (56 atoms, 96 k-points, 48-point k-mesh for the optics, 429 bands, k·p interpolation between the k-points, spin-polarised): 4.0 min on 16 vCPUs (AMD EPYC).", "r²SCAN+U single point with independent-particle optics (56 atoms, 96 k-points, 1 k-point for the optics, 114 empty bands, spin-polarised): 2.0 min on 16 vCPUs (AMD EPYC).", "Together these used 2.3 vCPU-hours."]}}